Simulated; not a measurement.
{"formula": "Ba2Ag", "space_group": "C2/m", "property": "orbital make-up of the electronic states", "method": {"name": "r²SCAN, with Löwdin's projections of the states", "program": "our DFT code", "known_error": "In our tests on 61 crystals, our DFT code and VASP agreed within 0.05 eV on a centre and 1 point on a share nine times in ten, but another choice of orbitals often changes a share by 10 to 60% of itself, and typically moves a centre by 0.1 eV, or by 0.3 for an early metal's d and 0.7 for a metal's p."}, "notes": ["Our DFT code projects the states on free atoms' orbitals, made orthogonal by Löwdin's method, and our own script averages over energy, so counts and shares are approximate."], "caution": "Some of these results are doubtful; see the notes after them.", "structure": {"cell": {"a": 15.395, "b": 4.535, "c": 10.179, "beta": 128.55}, "sites": [["Ba", "4i", 0.0872, 0, 0.3988], ["Ba", "4i", 0.3314, 0, 0.9252], ["Ag", "4i", 0.39, 0, 0.3251]], "relaxed_in": "r²SCAN", "starting_structure": "a calculated one from the Alexandria database"}, "values": {"filled_shells": null, "shares_at_the_fermi_level_percent": null}, "ground_state": {"method": "r²SCAN", "program": "our DFT code", "energy_above_hull_meV_per_atom": 3, "magnetic_order": "ferromagnetic", "kind_of_order_is_decided_in_this_method": false}, "notes_on_the_results": {"notes": ["A run for this analysis departs from the ground state's: a moment differs by 0.16 μB. So one of the two isn't converged, or they are in different states. For that reason its figures, which follow, don't count as the crystal's values. Filled states per atom, of the shells that this analysis covers, with their centre, and in brackets their mean energies around the 10% and the 90% mark: Ba 5p, 6.0 electrons at −14.63 eV (−14.84 to −14.46); Ag 4d, 9.9 electrons at −4.92 eV (−5.25 to −4.65). Energies are from the Fermi level, and states are counted down to −12 eV, or −17 for Ba 5p. A shell may have gaps between its marks, and a little weight in a distant band can pull either one far out.", "A run for this analysis departs from the ground state's: a moment differs by 0.16 μB. So one of the two isn't converged, or they are in different states. For that reason its figures, which follow, don't count as the crystal's values. States at the Fermi level, per eV and per atom of each element: Ba 5d 1.120 and Ag 4d 0.025. So the states there are 77% Ba 5d, 1% Ag 4d and 22% in other orbitals. The d shell of Ba is wide enough to take in part of its neighbours' states, so its share can be too high. All the states, of both spins, per eV and atom: 0.972 at the Fermi level. Below it they average 1.055 over 0.3 eV and 0.633 over 1.5 eV, and above it 1.228 and 1.439. Within 1.5 eV of the Fermi level, and averaged over about 0.1 eV, that density is highest (1.64) at +0.50 eV. It is lowest (0.16) at the lower end of that range.", "The remaining notes are on the crystal's structure and ground state.", "The magnetic order is undecided, since no order with opposed spins was tried. DFT often gives a metal weak moments that the real one lacks, so this one's may not be real."]}, "run_times": {"this_property": ["Our DFT code, r²SCAN single point with density of states, 8 runs (6 atoms, 16×16×16 k-mesh for the density of states, spin-polarised): from 6.8 min (9×9×9 k-mesh) to 19 min (13×13×13 k-mesh) on 16 vCPUs (AMD EPYC), summing to 1.7 h.", "Of these, the runs added for the analysis of the shells (methods run: r²SCAN) used 13 vCPU-hours.", "Of these, the runs added for the analysis of the Fermi level (methods run: r²SCAN) used 14 vCPU-hours.", "A calculation may also rest on runs that weren't added for it."]}}